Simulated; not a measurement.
{"formula": "La3Co7C2", "space_group": "R-3m", "property": "relaxed structure and formation energy", "method": {"name": "r²SCAN", "program": "dft", "known_error": "On magnetic metals in our tests, it missed measured formation enthalpies by 0.08 eV per atom and volumes by 2% on average. Its competing phases and elements may have used any of our builds. Put on one zero, their energies agreed within 0.13 meV per atom in nine of ten, but about one magnetic run in fifty ended in another state."}, "notes": ["A learned potential took the relaxation's first steps, and DFT finished it. No distortion of lower symmetry was looked for, except any that an order of spins or orbitals brings, so the crystal may be unstable against one.", "The hull is built from a list of measured and predicted phases of these elements, in the same method. Most of those were relaxed by a learned potential and then loosely by DFT, which in a few left the potential's cell as it was.", "In our tests the cohesive energies of 22 transition metals missed by 0.4 eV per atom on average, and a compound carries its elements' errors in proportion.", "The states at the Fermi level are averaged over about 0.1 eV.", "A label such as La1 counts that element's sites, in the structure's order.", "Our list of phases has no other structure of this formula, so none was compared.", "r²SCAN puts the magnetic metals Cr, Fe and Co too low in energy beside many of their compounds, so one that has been made can seem unstable, most of all where that element is among its competing phases. In our tests, the formation energies of CoSb, Co₂P, Zr₂Co, HfCo₂, FeGe, FeSi and Cr₃Si lay about 0.1 to 0.2 eV per atom above measured ones, but those of Pt's alloys with Cr or Fe (CrPt₃, FePt, FePt₃ and Fe₃Pt) lay about as far below.", "r²SCAN can give a metal moments that are too large, or that the real one lacks, and can choose the wrong order."], "structure": {"cell": {"a": 5.151, "c": 21.217}, "sites": [["La", "3a", 0, 0, 0], ["La", "6c", 0, 0, 0.1444], ["Co", "3b", 0, 0, 0.5], ["Co", "18h", 0.1611, 0.8389, 0.394], ["C", "6c", 0, 0, 0.3295]], "relaxed_in": "r²SCAN", "before_relaxation": {"source": "a calculated one, made by putting other elements into a structure from the Materials Project or the Crystallography Open Database and relaxing it with the learned potential PET-OMat", "space_group": "R-3m", "cell": {"a": 5.157, "c": 21.371}, "sites": [["La", "3a", 0, 0, 0], ["La", "6c", 0, 0, 0.1454], ["Co", "3b", 0, 0, 0.5], ["Co", "18h", 0.161, 0.839, 0.3944], ["C", "6c", 0, 0, 0.3294]]}}, "values": {"formation_energy_eV_per_atom": 0.024, "energy_above_hull_meV_per_atom": 151, "cohesive_energy_eV_per_atom": 4.98, "band_gap_eV": 0.0, "states_at_fermi_level_per_eV_per_atom": 0.35, "unenhanced_sommerfeld_coefficient_mJ_per_K2_per_mol_of_atoms": 0.82, "density_g_per_cm3": 8.72, "volume_Å3_per_atom": 13.54, "magnetic_order": "antiferromagnetic", "kind_of_order_is_decided_in_this_method": true, "net_moment_μB_per_formula_unit": 0.0, "dimensions_of_bonding": 3, "is_polar": false, "nearest_neighbours_Å": {"Co–C": 1.95, "Co–Co": 2.49, "La–Co": 2.88}, "neighbours": {"La1": "12 Co at 2.88 Å, 6 C at 2.98 Å and 2 La at 3.06 Å", "La2": "12 Co (3 at 3.01, 3 at 3.12 and 6 at 3.13 Å) and 4 La (1 at 3.06 and 3 at 3.12 Å)", "Co1": "6 Co at 2.67 Å and 6 La at 3.01 Å [icosahedron]", "Co2": "2 C at 1.95 and 1.98 Å (98° apart), 6 Co at 2.49 to 2.67 Å and 5 La (2 at 2.88, 1 at 3.12 and 2 at 3.13 Å)", "C": "6 Co (3 at 1.95 and 3 at 1.98 Å) and 3 La at 2.98 Å"}, "lowest_mixture_of_other_formulas": [{"formula": "LaCo3", "space_group": "R-3m", "share_of_atoms": 0.667, "formation_energy_eV_per_atom": -0.036, "structure_is_from": "Alexandria"}, {"formula": "LaCoC2", "space_group": "Cc", "share_of_atoms": 0.333, "formation_energy_eV_per_atom": -0.307, "structure_is_from": "the Materials Project"}], "energy_above_that_mixture_meV_per_atom": 151}, "notes_on_the_results": {"notes": ["Through its 6 C, La1 shares edges with 6 La. That count leaves out Co.", "The formation energy is relative to double hcp La, ferromagnetic fcc Co (lower in r²SCAN than its usual form) and graphite."]}, "run_times": {"relaxation_and_ground_state": ["The learned potential PET-OMat, first guess at the structure, which DFT may not use (12 atoms): 11 s on 4 vCPUs (AMD EPYC).", "r²SCAN single point, 4 runs (12 atoms): from 13 s (320 k-points, light settings) to 24 s (338 k-points, spin-polarised, light settings) on 4 vCPUs (AMD EPYC), summing to 71 s.", "r²SCAN single point, 6 runs (spin-polarised): from 10 s (12 atoms, 392 k-points, light settings) to 55 s (24 atoms, 196 k-points, light settings) on 16 vCPUs (AMD EPYC), summing to 3.1 min.", "r²SCAN relaxation, 2 runs (spin-polarised): 18 s (12 atoms, 256 k-points, 6 steps) and 28 s (24 atoms, 128 k-points, 5 steps) on 16 vCPUs (AMD EPYC).", "r²SCAN single point with band energies (24 atoms, 392 k-points, bands at 88 k-points, spin-polarised): 69 s on 16 vCPUs (AMD EPYC).", "Together these used 86 vCPU-minutes."]}}